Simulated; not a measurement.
{"material": "Al0.67Sc0.33N with La on 16.7% of the cation sites, as a (0001) film at 0% biaxial strain", "wanted": "its permittivity, stiffness and piezoelectric constants", "series": ["Wurtzites with 8 La on cation sites, in a cell of 48 formula units, as a film at 0% strain: the host changes", "Al0.67Sc0.33N with 8 X on cation sites, in a cell of 48 formula units, as a film at 0% strain: the element X changes", "Al0.67Sc0.33N with n La on cation sites, in a cell of 48 formula units, as a film at 0% strain: the number n changes", "Al0.67Sc0.33N with 8 La on cation sites, in a cell of 48 formula units, as a film: the strain changes"], "method": "Plane-wave PAW DFT in our DFT code, at 0 K, in a neutral periodic cell of 48 formula units, Al24Sc16La8N48, with a smooth cutoff centred at 570 eV (510 in HSE06). Structures were searched with the learned potential PET-MAD, and relaxed on the forces of r²SCAN+rVV10. The cations are in one fixed quasi-random arrangement. The film is a bulk cell with no surfaces, whose plane is held at this strain from the same composition's stress-free wurtzite phase (positive is tensile). Its height is free. Values in r²SCAN, PBEsol and LDA are each relaxed again in that functional, on its own lattice. Gaps are between the last filled and the first empty level on four k-points that include Γ, after a search for lower electronic states, and HSE06's are on the r²SCAN+rVV10 structures. Optical permittivities and Born charges are by perturbation theory, on k-points that our DFT code refines. The ions' harmonic response, the stiffness and the Berry phases are by finite differences on the k-point (¼, ¼, ¼).", "definitions": "Permittivities are relative and at fixed strain, stiffnesses are at fixed field, and piezoelectric constants are the proper ones. All are those of one domain, with no part from moving walls, hopping defects or a change of phase. Axis 3 is c, from a cation to the anion that it bonds along c, and the tensors are averaged about it. d33f = e33/C33 and e31f = e31 − e33·C13/C33 are a clamped film's, kt² = e33²/(e33² + ε₀·ε33·C33), and the sound speed is the longitudinal one at open circuit. Stiffnesses are the slopes of the stress in the strained state, and C13 is that of σ3. The effective polar frequency is that at which one vibration with all the Born charges' strength would give the ions' part of the permittivity. The shifts are means along axis 3, for a field or a strain along it, and linearity is tested only there. Coordinations are Hoppe's effective ones.", "known_errors": ["Mean errors of r²SCAN+rVV10 against measurements at room temperature, with marks that were set beforehand: undoped wurtzites' stiffness, 5% on 15 values (mark 10%); undoped wurtzites' piezoelectric constants, 17% on 6 values (mark 20%); undoped wurtzites' static permittivity, 8% on 5 values (mark 15%); AlScN's stiffness, 5% on 14 values (mark 10%) and 8% on 6 changes with doping (mark 50%); AlScN's piezoelectric constants e, 10% on 11 values (mark 20%) and 22% on 2 changes with doping (mark 50%); AlScN's piezoelectric constants d, 13% on 7 values (mark 30%); d33 in wurtzite alloys other than AlScN, 57% on 4 values (mark 30%), which misses; their gain in d33, 37% on 6 changes with doping (mark 50%); AlN alloys' coupling, 36% on 7 values (mark 30%) and 65% on 2 changes with doping (mark 50%), which misses; AlN alloys' sound speed, 6% on 5 values (mark 7%) and 20% on 3 changes with doping (mark 50%); AlN alloys' static permittivity, 19% on 8 values (mark 20%); wurtzites' optical permittivity, 12% on 11 values (mark 10%) and 37% on 5 changes with doping (mark 50%), which misses.", "For AlN and its alloys alone, the sizes were off by these amounts: static permittivity −35 to +15% (9 values); constants e −13 to +24% (14 values); constants d −22 to +28% (9 values); coupling −4 to +94% (7 values); stiffness −16 to +14% (19 values); optical permittivity −6 to −3% (3 values).", "Most alloys' measured values are films' or resonators', and laboratories differ by up to about half, so that error may not all be the method's. Strained films, GaN's piezoelectric constants and hosts other than AlN, GaN and ZnO weren't checked against measurements.", "Against denser k-meshes, in three alloys, the semilocal permittivities, stiffnesses and e33 moved by 0.2% at most, and the shears' e by under 2%.", "In 8 polar cells VASP, along our DFT code's patterns of shifts, differed on average by 12.6% in the ions' part of ε33, 1.2% in e33 and 0.3% in C33.", "In 12 nitride alloys, the standard deviation between two or three quasi-random arrangements was 0 to 8% in e33, 1 to 12% in d33f and 0 to 5% in ε33."], "phases": {"wurtzite": {"static_permittivity_33": {"r²SCAN+rVV10": 16.73, "r²SCAN": 16.84, "PBEsol": 17.82, "LDA": 17.5}, "static_permittivity_11": {"r²SCAN+rVV10": 13.52, "r²SCAN": 13.49, "PBEsol": 14.28, "LDA": 14.16}, "optical_permittivity_33": {"r²SCAN+rVV10": 5.95, "r²SCAN": 5.91, "PBEsol": 6.58, "LDA": 6.57}, "optical_permittivity_11": {"r²SCAN+rVV10": 5.84, "r²SCAN": 5.8, "PBEsol": 6.41, "LDA": 6.41}, "e33_C_per_m2": {"r²SCAN+rVV10": 2.09, "r²SCAN": 2.02, "PBEsol": 2.26, "LDA": 2.36}, "e31_C_per_m2": {"r²SCAN+rVV10": -0.72, "r²SCAN": -0.7, "PBEsol": -0.72, "LDA": -0.76}, "e15_C_per_m2": {"r²SCAN+rVV10": -0.51, "r²SCAN": -0.48, "PBEsol": -0.51, "LDA": -0.55}, "d33f_pm_per_V": {"r²SCAN+rVV10": 10.56, "r²SCAN": 10.11, "PBEsol": 12.61, "LDA": 12.69}, "e31f_C_per_m2": {"r²SCAN+rVV10": -1.94, "r²SCAN": -1.85, "PBEsol": -2.15, "LDA": -2.26}, "thickness_coupling_kt2_percent": {"r²SCAN+rVV10": 13.0, "r²SCAN": 12.0, "PBEsol": 15.3, "LDA": 16.2}, "C33_GPa": {"r²SCAN+rVV10": 198, "r²SCAN": 200, "PBEsol": 179, "LDA": 186}, "C11_GPa": {"r²SCAN+rVV10": 207, "r²SCAN": 209, "PBEsol": 197, "LDA": 204}, "C12_GPa": {"r²SCAN+rVV10": 125, "r²SCAN": 123, "PBEsol": 124, "LDA": 130}, "C13_GPa": {"r²SCAN+rVV10": 115, "r²SCAN": 114, "PBEsol": 113, "LDA": 119}, "C44_GPa": {"r²SCAN+rVV10": 71, "r²SCAN": 71, "PBEsol": 68, "LDA": 70}, "sound_speed_along_c_km_per_s": {"r²SCAN+rVV10": 7.38, "r²SCAN": 7.39, "PBEsol": 7.1, "LDA": 7.17}, "gap_eV": {"r²SCAN+rVV10": 2.48, "r²SCAN": 2.5, "PBEsol": 2.1, "LDA": 2.12, "HSE06": 3.24}, "lattice_constants_A": {"r²SCAN+rVV10": [3.417, 5.159], "r²SCAN": [3.423, 5.174], "PBEsol": [3.419, 5.129], "LDA": [3.392, 5.079]}, "what_explains_them_in_r²SCAN+rVV10": {"c_over_a": 1.51, "mean_u": 0.3998, "least_and_most_buckling_of_a_column_A": [0.2, 0.72], "volume_per_cation_site_A3": 26.08, "density_g_per_cm3": 4.179, "by_element": {"Al": {"coordination": 3.9, "bond_A": 1.922, "bader_charge_e": 2.48, "born_charge_11_33_e": [2.68, 2.7], "shift_against_N_pm_per_MV_per_cm": 0.33, "shift_against_N_pm_per_percent_of_strain": 0.89}, "Sc": {"coordination": 4.1, "bond_A": 2.112, "bader_charge_e": 1.87, "born_charge_11_33_e": [3.08, 3.39], "shift_against_N_pm_per_MV_per_cm": 0.57, "shift_against_N_pm_per_percent_of_strain": 1.95}, "La": {"coordination": 4.2, "bond_A": 2.377, "bader_charge_e": 1.81, "born_charge_11_33_e": [3.91, 3.89], "shift_against_N_pm_per_MV_per_cm": 0.66, "shift_against_N_pm_per_percent_of_strain": 1.79}, "N": {"coordination": 3.4, "bond_A": 1.99, "bader_charge_e": -2.16, "born_charge_11_33_e": [-3.02, -3.13]}}, "mean_stress_in_the_plane_GPa": 0.0, "effective_polar_frequency_11_33_per_cm": [466, 408], "ions'_part_of_the_permittivity_33": {"linear": 10.77, "between fields of ±1 MV/cm": 10.74}, "with_the_ions_clamped": {"e33_C_per_m2": -0.6, "C33_GPa": 325}, "ions'_part_of_e33_C_per_m2": {"linear": 2.69, "between strains of ±0.5%": 2.7}}}}, "changes": {"from": "Al0.67Sc0.33N with La on 16.7% of the cation sites, stress-free", "the wurtzite phase's static permittivity along c": {"r²SCAN+rVV10": 0.0, "r²SCAN": 0.0, "PBEsol": 0.0, "LDA": 0.01, "methods_agree_on_the_sign": "too close to tell"}, "the wurtzite phase's e33, in C/m²": {"r²SCAN+rVV10": -0.01, "r²SCAN": 0.0, "PBEsol": 0.0, "LDA": 0.01, "methods_agree_on_the_sign": "too close to tell"}, "the wurtzite phase's d33 with its plane clamped, in pm/V": {"r²SCAN+rVV10": -0.02, "r²SCAN": 0.0, "PBEsol": 0.0, "LDA": 0.06, "methods_agree_on_the_sign": "too close to tell"}, "the wurtzite phase's thickness coupling kt², in %": {"r²SCAN+rVV10": 0.0, "r²SCAN": 0.0, "PBEsol": 0.0, "LDA": 0.1, "methods_agree_on_the_sign": "too close to tell"}, "the wurtzite phase's C33, in GPa": {"r²SCAN+rVV10": 0, "r²SCAN": 0, "PBEsol": 0, "LDA": 0, "methods_agree_on_the_sign": "too close to tell"}}, "r²SCAN+rVV10_structure_of_the_wurtzite_phase": {"cell_A": [[10.25, 0.0, 0.0], [0.0, 11.836, 0.0], [0.0, 0.0, 10.319]], "fractional_positions": {"Al": "0.0022 0.0075 0.0059; 0.1667 0.2363 0.0179; 0.9897 0.1487 0.2456; 0.9941 0.9971 0.4978; 0.9970 0.1445 0.7540; 0.1637 0.9316 0.2514; 0.0251 0.5071 0.5140; 0.0011 0.6775 0.7742; 0.1566 0.9248 0.7571; 0.3472 0.1628 0.2533; 0.5011 0.4013 0.2732; 0.5147 0.2474 0.4940; 0.3529 0.5019 0.0150; 0.4922 0.7562 0.0136; 0.4992 0.9283 0.2513; 0.4797 0.7606 0.4952; 0.4925 0.9169 0.7600; 0.8468 0.2368 0.0022; 0.6705 0.1746 0.2422; 0.8419 0.2317 0.4998; 0.6733 0.1546 0.7602; 0.8318 0.9299 0.2472; 0.6337 0.5039 0.4625; 0.8398 0.9235 0.7734", "Sc": "0.1818 0.4138 0.2244; 0.0079 0.4893 0.0006; 0.1711 0.7626 0.9829; 0.1513 0.7655 0.5174; 0.3259 0.9987 0.0037; 0.4913 0.2525 0.9869; 0.3331 0.9937 0.4876; 0.3313 0.1538 0.7417; 0.5070 0.4074 0.7054; 0.3350 0.6875 0.2420; 0.3421 0.5240 0.4769; 0.3306 0.6810 0.7462; 0.6645 0.0046 0.9893; 0.8520 0.3896 0.2844; 0.8294 0.7640 0.9926; 0.6479 0.6790 0.2350", "La": "0.1544 0.2511 0.4738; 0.1968 0.4122 0.7666; 0.0008 0.6753 0.2441; 0.6688 0.0192 0.5012; 0.8464 0.3968 0.7187; 0.6707 0.4704 0.0348; 0.8074 0.7471 0.5180; 0.6388 0.6554 0.7652", "N": "0.0003 0.9982 0.1888; 0.1672 0.2265 0.2084; 0.9697 0.1410 0.4269; 0.1738 0.4472 0.4342; 0.9958 0.9905 0.6910; 0.1494 0.2223 0.7007; 0.0054 0.1633 0.9465; 0.1929 0.4055 0.0040; 0.9972 0.4811 0.1952; 0.1814 0.7850 0.1810; 0.9996 0.6583 0.4713; 0.1492 0.9306 0.4361; 0.0235 0.5294 0.7071; 0.1516 0.7655 0.7289; 0.0010 0.6663 0.9646; 0.1509 0.9352 0.9385; 0.3348 0.0071 0.2105; 0.5019 0.2539 0.1934; 0.3714 0.1613 0.4375; 0.4897 0.4008 0.4558; 0.3274 0.9850 0.7015; 0.5215 0.2266 0.6823; 0.3205 0.1677 0.9464; 0.4790 0.4189 0.9163; 0.3731 0.5033 0.2013; 0.4913 0.7799 0.1907; 0.3189 0.6983 0.4464; 0.4966 0.9067 0.4314; 0.3588 0.5231 0.6752; 0.4873 0.7767 0.6782; 0.3478 0.6597 0.9565; 0.4892 0.9032 0.9425; 0.6614 0.0127 0.2088; 0.8382 0.2288 0.1843; 0.6781 0.2087 0.4211; 0.9063 0.3829 0.4795; 0.6633 0.9915 0.7432; 0.8325 0.1952 0.6796; 0.6773 0.1798 0.9419; 0.8560 0.3891 0.9502; 0.6713 0.4783 0.2723; 0.8096 0.7772 0.2003; 0.6088 0.6591 0.4396; 0.8512 0.9191 0.4297; 0.6677 0.4923 0.6428; 0.8411 0.7619 0.7577; 0.6502 0.6686 0.0010; 0.8464 0.9387 0.9541"}}, "run_times": ["one phase's search with PET-MAD, and its r²SCAN+rVV10 relaxations in our DFT code, 2 runs (96 atoms): 278 to 316 s each on 8 vCPUs (AMD EPYC).", "one phase's r²SCAN+rVV10 relaxations in our DFT code as a clamped film, with starts and steps from PET-MAD (96 atoms): 185 s on 8 vCPUs (AMD EPYC).", "r²SCAN+rVV10 relaxations and responses to fields and strains, for 1 phase, in our DFT code (96 atoms): 2,028 s on 16 vCPUs (Intel Xeon).", "the phases relaxed again in r²SCAN, in our DFT code, with steps from PET-MAD (96 atoms): 146 s on 8 vCPUs (AMD EPYC).", "r²SCAN relaxations and responses to fields and strains, for 1 phase, in our DFT code (96 atoms): 1,754 s on 16 vCPUs (Intel Xeon).", "the phases relaxed again in PBEsol, in our DFT code, with steps from PET-MAD (96 atoms): 118 s on 8 vCPUs (AMD EPYC).", "PBEsol relaxations and responses to fields and strains, for 1 phase, in our DFT code (96 atoms): 1,349 s on 16 vCPUs (Intel Xeon).", "the phases relaxed again in LDA, in our DFT code, with steps from PET-MAD (96 atoms): 133 s on 8 vCPUs (Intel Xeon).", "LDA relaxations and responses to fields and strains, for 1 phase, in our DFT code (96 atoms): 462 s on 16 vCPUs (Intel Xeon).", "HSE06 single points in our DFT code, with a search for lower electronic states (96 atoms): 338 s on 16 vCPUs (Intel Xeon 6975P-C)."]}